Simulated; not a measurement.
{"formula": "HgFeBrF4", "space_group": "C2/m", "property": "effective masses", "method": {"name": "r²SCAN+U+rVV10 without spin–orbit coupling or phonons, as the bare bands' conductivity masses, averaged over each edge's carriers at 300 K", "program": "The DFT code and BoltzTraP2 26.3.1"}, "notes": ["A carrier's mass is the harmonic mean over directions.", "The distance to the next band is the least at one k-point, among the states within 0.1 eV of the edge.", "Spin–orbit coupling on its heavy atoms can change the masses markedly.", "The moments are held in their order, which a real crystal may have lost at 300 K. Another order, even of nearly the same energy, can halve or double a heavy mass.", "Values are capped at 50 mₑ. A heavier mass is only rough, and the interpolation's noise can make it far too light.", "These masses can depend strongly on the U, and with the same U two codes differed by a quarter in one of our tests. Real carriers in such a crystal may hop as small polarons, which are left out.", "Coordinates of k are in the reciprocal axes of the conventional cell.", "The remaining notes are on the crystal's structure and ground state.", "In our tests on five chlorides and bromides, the gap in r²SCAN with a U was up to 1.5 eV too narrow. We have tested no fluoride, whose gap may be several eV too narrow.", "r²SCAN+U+rVV10 can choose the wrong magnetic order, or give one to a crystal that really has none."], "caution": "Some of these results are doubtful; see the notes after them.", "values": {"electron_mass_mₑ": 42, "electron_masses_by_direction_mₑ": {"at 12° from c": 18, "at 12° from the normal to the bc plane": "over 50", "along b": "over 50"}, "electron_mass_within_layers_mₑ": 43, "electron_density_of_states_mass_mₑ": 22, "effective_density_of_conduction_states_at_300_K_per_cm3": 2.5e+21, "conduction_bottom_at": "zone-boundary point k = (1, 0, −0.5)", "distance_to_the_next_conduction_band_of_its_spin_eV": 0.08, "hole_mass_mₑ": 1.5, "hole_masses_by_direction_mₑ": {"along c": 0.49, "normal to the bc plane": "over 50", "along b": "over 50"}, "hole_mass_within_layers_mₑ": 2.2, "hole_density_of_states_mass_mₑ": 9.4, "effective_density_of_valence_states_at_300_K_per_cm3": 7.3e+20, "valence_top_at": "near k = (0, 0.67, 0)", "distance_to_the_next_valence_band_of_its_spin_eV": 0.44}, "structure": {"cell": {"a": 11.134, "b": 7.687, "c": 7.257, "beta": 122.23}, "sites": [["Hg", "4i", 0.2055, 0, 0.1556], ["Fe", "4i", 0.3723, 0, 0.7535], ["Br", "4i", 0.0333, 0, 0.7617], ["F", "4i", 0.3723, 0, 0.4933], ["F", "4i", 0.4242, 0, 0.0746], ["F", "8j", 0.2239, 0.299, 0.2864]], "relaxed_in": "r²SCAN+U+rVV10 (U = 2.5 eV on Fe)", "starting_structure": "a calculated one from the Alexandria database"}, "ground_state": {"method": "r²SCAN+U+rVV10", "program": "dft", "energy_above_hull_meV_per_atom": 133, "magnetic_order": "antiferromagnetic"}, "notes_on_the_results": {"notes": ["Electrons, whose edge lies at the zone-boundary point k = (1, 0, −0.5): 18.1 mₑ at 12° from c, 110 at 12° from the normal to the bc plane and 140 along b, with a harmonic mean of 41.8. Within the layers the mass runs from 25.2 mₑ at 15° from the normal to the ab plane to 140 along b, with a harmonic mean of 42.9, or 33.5 with the heavier counted as 50. Their density-of-states mass, with all bands and valleys, is 21.8 mₑ. At the edge's own wavevector, the next band of its spin lies 0.14 eV higher. Among the states within 0.1 eV of the edge, that vertical distance falls to about 0.08 eV.", "Holes, whose edge lies at a point near k = (0, 0.67, 0): 0.49 mₑ along c, 220 normal to the bc plane and 650 along b, with a harmonic mean of 1.47. Within the layers the mass runs from 1.08 mₑ at 15° from the normal to the ab plane to 650 along b, with a harmonic mean of 2.16, or 2.12 with the heavier counted as 50. Their density-of-states mass, with all bands and valleys, is 9.44 mₑ. At the edge's own wavevector, the next band of its spin lies 0.57 eV lower. Among the states within 0.1 eV of the edge, that vertical distance falls to about 0.44 eV.", "HSE06 puts the valence top at zone-boundary point k = (1, 0, 0), so the holes' masses may differ from these."], "on_the_method": {"known_error": "We have no test on magnets or on bands as narrow as its electrons', whose masses depend strongly on the functional and the U, and whose real carriers often hop as small polarons."}}, "run_times": {"this_property": ["r²SCAN+U+rVV10 single point with band energies, 6 runs (14 atoms, 144 k-points, spin-polarised): from 25 s (bands at 1 k-point) to 2.1 min (bands at 320 k-points) on 16 vCPUs (Intel Xeon), summing to 7.4 min.", "BoltzTraP2, band interpolation and Boltzmann transport (14 atoms, 10 bands, 580 irreducible k-points): 11 s on 4 vCPUs (AMD EPYC).", "Together these used 2.0 vCPU-hours."]}}